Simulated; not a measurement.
{"formula": "Re3B", "space_group": "Cmcm", "property": "the elastic constants, and the bulk, shear and Young's moduli", "method": {"name": "small strains, starting from the crystal as relaxed in rVV10", "program": "VASP 6.6.1", "run_in": "rVV10", "as_run": ["VASP strained the relaxed crystal, in rVV10."], "by_quantity": ["elastic constant C₁₁, elastic constant C₁₂, elastic constant C₁₃, elastic constant C₃₃, elastic constant C₄₄, elastic constant C₆₆: rVV10; from a calculation that gave no moduli"], "in_general": "The cell is strained slightly along each independent direction, its atoms are relaxed, and the elastic constants are read from the stresses, in the ground state's own method and magnetic order. The moduli are Hill's means for a dense polycrystal at 0 K. They say how a perfect crystal gives at first, and nothing of when it yields or breaks. Our DFT code, VASP or ABINIT gives the forces and stresses, and our own scripts fit the constants to them. Outside our DFT code they also relax the atoms, and they correct VASP's stress for its cutoff.", "caveats": ["This is the usual orthorhombic Re₃B. A monoclinic form has been made under high pressure, of which we have no coordinates."]}, "notes": ["VASP strained the relaxed crystal, in rVV10."], "caution": "Some of these results are doubtful; see the notes after them.", "values": {"bulk_modulus_in_GPa": null, "shear_modulus_in_GPa": null, "Young's_modulus_in_GPa": null}, "structure": {"cell": {"a": 2.928, "b": 9.46, "c": 7.4}, "sites": [["Re", "4c", 0, 0.0765, 0.25], ["Re", "8f", 0, 0.3665, 0.0655], ["B", "4c", 0, 0.7549, 0.25]], "relaxed_in": "rVV10", "starting_structure": "a measured one from the Crystallography Open Database"}, "notes_on_the_results": {"notes": ["Elastic constants in GPa (atoms relaxed under strains of about 2%, x along a and y in the plane of a and b): C₁₁ = 568, C₁₂ = 249, C₁₃ = 247, C₂₂ = 567, C₂₃ = 265, C₃₃ = 522, C₄₄ = −42.5, C₅₅ = 238, C₆₆ = 226.", "The crystal is mechanically unstable, and has no moduli: the strain ε₄ lowers its energy.", "A strain moves atoms by up to 0.10 Å, so a constant may depend on the strain's size."], "on_the_method": {"caveats": ["The crystal is mechanically unstable, and has no moduli: the strain ε₄ lowers its energy."]}}, "run_times": {"this_calculation": ["The learned potential PET-OMat, finite-difference Hessian to precondition DFT's relaxation, 7 runs (8 atoms): 8 to 11 s each on 4 vCPUs (AMD EPYC), summing to 70 s.", "VASP, rVV10 relaxation in a fixed cell for the elastic constants, 7 runs (8 atoms, 4,761 k-points): from 22 min (3 steps) to 1.7 h (5 steps) on 16 vCPUs, summing to 7.4 h.", "VASP, rVV10 single point for the elastic constants (8 atoms, 4,761 k-points): 11 min on 16 vCPUs (Intel Xeon).", "Together these used 121 vCPU-hours."]}}